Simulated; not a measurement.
{"formula": "ZrPtGe", "space_group": "Pnma", "property": "dilute substitutional solute", "of": {"solute": "Ir"}, "method": {"name": "r²SCAN supercell, relaxed in a fixed cell and corrected for its strain", "program": "dft", "known_error": "In pure non-magnetic metals, plain r²SCAN missed 22 measured heats of solution by 0.13 eV on average and up to 0.5, 32 changes of volume by 0.6 Å³ and up to 3.8, with transition metals' the worst, and 18 bindings with a vacancy by 0.07 eV and up to 0.2, and all three heats at saturation were 0.3 to 0.7 eV too high; no compound was checked."}, "notes": ["One atom of Ir took the place of one of Pt or Ge or Zr in a supercell of 48 atoms that repeats every 10.2 Å, and the atoms were relaxed in the fixed cell. Each of three unlike sites was calculated.", "The values leave out spin–orbit coupling.", "The remaining notes are on the crystal's structure and ground state.", "A real form can lie above another if it is made at high pressure or temperature. DFT can also misrank two forms, as r²SCAN puts rutile above anatase, and hcp Co above bcc."], "caution": "Some of these results are doubtful; see the notes after them.", "structure": {"cell": {"a": 6.694, "b": 3.987, "c": 7.699}, "sites": [["Zr", "4c", 0.0271, 0.25, 0.1831], ["Pt", "4c", 0.1443, 0.25, 0.5642], ["Ge", "4c", 0.2543, 0.25, 0.8791]], "relaxed_in": "r²SCAN", "starting_structure": "a measured one from the Crystallography Open Database"}, "values": {"replaces": "Pt", "heat_of_solution_from_its_element_eV": -1.1, "chemical_potential_of_the_replaced_atom_for_that_heat_from_its_element_eV": -1.44, "heat_of_solution_at_saturation_eV": 0.05, "change_of_volume_Å3_per_solute_atom": -1.1}, "ground_state": {"method": "r²SCAN", "program": "dft", "energy_above_hull_meV_per_atom": 58, "magnetic_order": "none"}, "notes_on_the_results": {"notes": ["Its heat of solution on Pt is −1.10 eV, counted from fcc Ir (space group Fm-3m), so dissolving it gives off heat. That is for the growth of the host that favours the solute most, with a chemical potential, counted from the element at 0 K, of −1.44 eV for Pt, in equilibrium with solid ZrGe from the Materials Project. The heat would be 0.65 eV on Ge and 1.28 eV on Zr, in the growth that favours each. So those differences needn't be site preferences. The Ir prefers the site of Pt to that of Ge by 2.40 eV where the host is grown poorest in Pt, the site of Pt to that of Ge by 1.41 eV where it is poorest in Ge, and the site of Pt to that of Ge by 1.71 eV where it is poorest in Zr. At saturation the heat on Pt is 0.05 eV, with chemical potentials, counted from the elements at 0 K, of −0.58 eV for Ir and −0.87 eV for Pt, in equilibrium with solid ZrIrGe from the Materials Project. The higher the heat at saturation, the less dissolves.", "With the Ir on Pt, relaxing moves the nearest atoms: 4 Ge by 0.03 Å inwards; 2 Pt by 0.01 Å outwards; 3 Zr by 0.02 Å inwards. The Ir ends 0.03 Å off the site, and as nearest neighbours has 4 Ge at 2.52 to 2.58 Å, 2 Pt at 2.94 Å and 3 Zr at 2.98 to 3.02 Å. By the cell's stress and the host's bulk modulus, each atom of Ir would shrink the crystal by 1.1 Å³, or 7% of a mean atom's volume. The Ir has next to no moment.", "On Ge the Ir would change the volume by +3.6 Å³, and has 5 Zr at 2.65 to 2.81 Å and 4 Pt at 2.65 to 2.70 Å. On Zr it would change the volume by −0.8 Å³, ends 0.80 Å off the site, and has 3 Ge at 2.42 to 2.74 Å, 1 Zr at 2.71 Å and 2 Pt at 2.81 to 2.89 Å.", "No site between the atoms was calculated. Each cell was relaxed again after the Ir had been pushed 0.3 Å off its place, so that no symmetry could hold it. That lowered the cell's energy by 0.06 eV for the lone Ir on Zr, and the results above are for that form. A lower form may still have been missed. Zero-point motion and the entropy of vibrations are left out.", "The remaining notes are on the crystal's structure and ground state.", "The crystal lies 58 meV per atom above another structure of this formula, one built by analogy with a form of TiPtGe, in space group F-43m."]}, "run_times": {"this_property": ["Choice of a supercell: 3 s on 16 vCPUs (AMD EPYC).", "r²SCAN single point, 11 runs: from 16 s (12 atoms, 768 k-points) to 2.8 min (48 atoms, 192 k-points) on 16 vCPUs (AMD EPYC), summing to 15 min.", "r²SCAN relaxation in a fixed cell, 10 runs (48 atoms, 3×3×3 k-mesh): from 42 s (4 steps) to 1.9 min (8 steps) on 16 vCPUs (AMD EPYC), summing to 11 min.", "Together these used 6.8 vCPU-hours.", "Its runs, timed or not, include those on the perfect crystal, but not any shared ones behind its elements' energies and its competing phases."]}}